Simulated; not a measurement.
{"formula": "Bi2WO6", "space_group": "Pca2_1", "property": "point defect", "of": {"defect": "Cl on O's site", "site": ["O", "4a", 0.0701, 0.1422, 0.6092]}, "method": {"name": "HSE06 supercell at one k-point, with the atoms held where r²SCAN left them after a search in PBEsol, and corrected for its size", "program": "VASP 6.6.1, with our DFT code for the band gap and the permittivities, and pydefect 0.10.1 for the correction", "known_error": "Twenty donors' levels were 0.13 eV from measured ones on average, but the eight deeper than 0.1 eV were 0.3 off and the worst 1.2."}, "notes": ["Only the nearest neighbours are listed, so longer bonds may be left out.", "In such a compound of Bi and W, HSE06's gap may be too wide as well as too narrow, and the levels' depths err with it."], "caution": "Some of these results are doubtful; see the notes after them.", "values": {"host_band_gap_eV": 3.35, "stable_charges": null, "transition_levels": null}, "structure": {"cell": {"a": 5.48, "b": 16.569, "c": 5.5}, "sites": [["Bi", "4a", 0.0228, 0.0768, 0], ["Bi", "4a", 0.0242, 0.5768, 0.4917], ["W", "4a", -0.0042, 0.7503, 0.0297], ["O", "4a", 0.0701, 0.1422, 0.6092], ["O", "4a", 0.0755, 0.643, 0.0977], ["O", "4a", 0.2149, 0.7694, 0.7952], ["O", "4a", 0.2283, 0.2688, 0.8498], ["O", "4a", 0.2356, 1.0003, 0.2863], ["O", "4a", 0.2352, 0.5005, 0.7766]], "relaxed_in": "r²SCAN", "starting_structure": "a measured one from the Crystallography Open Database"}, "ground_state": {"method": "r²SCAN", "program": "our DFT code", "energy_above_hull_meV_per_atom": 0, "magnetic_order": "none"}, "notes_on_the_results": {"notes": ["Charges from +1 to −1 were calculated, in a supercell of 144 atoms whose images lie 11.0 Å apart. There, at one mean-value k-point, away from Γ, VASP relaxed eleven defect structures with PBEsol, and then, with r²SCAN, the best at each charge that the defect held. A relaxation stops, often at its first step in the second functional, once it is predicted to gain under 4 meV more in the first or 8 meV in the second, and that gain is counted. One that runs out of steps may have up to 50 meV left. The size correction (after Kumagai and Oba) uses a static permittivity of 34 to 49 by axis. Of three sites it is on the one that is lowest at a charge of +1, by 0.55 and 0.61 eV in PBEsol. Its other charges were started only there, and on another site its levels may differ. Of the six sites that O has, only three were calculated.", "VASP then ran HSE06 on two of the defect's structures and on the perfect cell, with the atoms held. Those are the states that were stable in r²SCAN or might become so, and the hybrid hasn't tested any other charge. The valence-band top is the perfect cell's highest level, moved by r²SCAN's step from its k-point to the true top, and the gap of 3.4 eV is HSE06's by our DFT code. These values leave out spin–orbit coupling, which narrows the ground state's gap by 0.03 eV.", "A charge of −1 isn't counted, since its last carriers may belong to the host, and stay near the defect only in so small a cell. But it may be a real state of the defect.", "As the Fermi level rises through the gap, the defect's charge seems to go from +1 to −1. (+1/−1) isn't settled: at a charge of 0, the search for a trapped electron found only one that has at most a quarter of its orbital on any one atom, and whose depth this method can't give. Such a carrier can still be a small polaron that one atom shares with its neighbours. By r²SCAN or r²SCAN+rVV10, with the self-interaction taken out, most that we examined had over two thirds of their orbital on seven atoms. Whatever that state's energy, the charges +1 and −1 cross 2.90 eV above the valence-band top and 0.45 eV below the conduction-band bottom, so the donor level is at least that deep. The charge of −1 may not be stable at all, since the state at a charge of 0 may lie lower.", "Counting from the valence-band top, the study from r²SCAN's energies, in the same gap, has (+1/−1) unsettled at 3.13 eV. Not all of that study's levels are settled.", "At a charge of +1, it has 1 W at 2.44 Å, 5 O at 2.83 to 2.94 Å and 2 Bi at 2.84 to 2.87 Å, where O had 1 W at 1.87 Å, 2 Bi at 2.42 to 2.55 Å and 5 O at 2.64 to 3.08 Å, and lies 0.6 Å off the site. At a charge of −1, it has 1 W at 2.46 Å, 2 Bi at 2.83 to 2.87 Å and 8 O at 2.84 to 3.00 Å, where O had 1 W at 1.87 Å, 2 Bi at 2.42 to 2.55 Å and 7 O at 2.63 to 3.08 Å, and lies 0.6 Å off the site.", "At a charge of −1 the extra electrons spread widely from each of the search's usual starting structures that settled in PBEsol, whose conduction band lies too low. So three distorted starting structures were relaxed again at a k-point where that band lies 0.37 eV higher. None gave a settled structure with those electrons localised in the gap. A DX centre isn't ruled out.", "The remaining notes are on the crystal's structure and ground state.", "Without spin–orbit coupling, a wide gap in r²SCAN of an oxide of Bi is typically within about 10% of the measured edge of absorption."]}, "run_times": {"this_property": ["Our DFT code, r²SCAN single point (36 atoms, 18 k-points): 54 s on 4 vCPUs (Intel Xeon Platinum 8488C).", "Our DFT code, HSE06 single point with band energies (36 atoms, 18 k-points, bands at 1 k-point): 3.6 min on 16 vCPUs (AMD EPYC).", "Our DFT code, r²SCAN single point with band energies (36 atoms, 36 k-points, bands at 4 k-points): 41 s on 4 vCPUs (AMD EPYC).", "Our DFT code, r²SCAN DFPT Γ-point phonons, permittivity and Born charges with their ground state (36 atoms, 32 k-points, further k-points of its own for the field's response): 10 s on one H100 GPU.", "pydefect, finite-size charge corrections, 16 runs: 2 to 6 s each on 4 vCPUs, summing to 40 s.", "Its runs, timed or not, include those on the perfect crystal, and the semilocal search for the defect's structures."]}}